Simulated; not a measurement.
{"formula": "Sc2MnGa3", "space_group": "Fmmm", "property": "Bader charges", "method": {"name": "r²SCAN, with Bader's analysis of the density", "program": "our DFT code", "known_error": "In our tests on over 100 crystals, our DFT code's and VASP's mean charges of an element differed by 0.01 e in the median, and by about 0.3 e at most, in perchlorates, where our DFT code's match a calculation with all the electrons."}, "notes": ["Sites are numbered by element in the order of the structure's list, and are given only where an element's atoms differ by 0.05 e or more.", "A Bader charge is not an oxidation state: in a salt it's usually smaller, and in an alloy it also counts how the atoms share the space.", "Our own script averages the atoms' charges, and gives any maximum of the density on a bond between two like atoms of a non-metal or metalloid to those atoms.", "Electrons between the atoms, as in an electride, count as an atom's unless the density has a maximum there.", "The remaining notes are on the crystal's structure and ground state.", "r²SCAN can give a metal moments that are too large, or that the real one lacks, and can choose the wrong order."], "values": {"mean_charges_e": {"Sc": 1.44, "Mn": -0.21, "Ga": -0.89}, "charges_of_unlike_sites_e": {"Ga1": -0.97, "Ga2": -0.85}, "mean_basin_volumes_Å3": {"Sc": 11.9, "Mn": 17.7, "Ga": 21.3}}, "structure": {"cell": {"a": 6.345, "b": 8.772, "c": 15.125}, "sites": [["Sc", "8f", 0.25, 0.25, 0.25], ["Sc", "8g", 0.2494, 0, 0], ["Mn", "8i", 0, 0, 0.1674], ["Ga", "8i", 0, 0, 0.3333], ["Ga", "16m", 0, 0.2474, 0.0838]], "relaxed_in": "r²SCAN", "starting_structure": "a calculated one from the Alexandria database"}, "ground_state": {"method": "r²SCAN", "program": "our DFT code", "energy_above_hull_meV_per_atom": 6, "magnetic_order": "antiferromagnetic"}, "run_times": {"this_property": ["Our DFT code, r²SCAN single point with Bader charges (24 atoms, 252 k-points, spin-polarised): 76 s on 16 vCPUs (Intel Xeon)."]}}